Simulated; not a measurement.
{"formula": "La2CrGa6", "space_group": "Fm-3m", "property": "magnetocrystalline anisotropy and orbital moments", "method": {"name": "r²SCAN with spin–orbit coupling, in the projected form, by second variation, summed by tetrahedra", "program": "dft", "known_error": "On 20 ferromagnetic metals in our tests, given their measured structures and orders, it had the measured easy direction for 16 and the anisotropy constant within a factor of two for 10, but another order can reverse its sign. r²SCAN has no unique form for spins that can tilt. On 60 random magnets with small cells, in the DFT code but with smearing, older PAW data and coarser k-meshes, the spin–orbit part in its multicollinear form, which we trust less, differed from the projected form's by a median of 21%, and had the other sign for 6. In the projected form, second variation came within 10% of self-consistent runs for 56 of the 58 of those that had both."}, "notes": ["In the calculated order, spins are opposed in half of the Cr–Cr pairs at 6.41 Å and in all at 9.07 Å. The real crystal's pattern can be another.", "The anisotropy is for 0 K, and includes the dipolar energy. We haven't tested the orbital moments against measurements.", "The remaining notes are on the crystal's structure and ground state.", "r²SCAN puts the magnetic metals Cr, Fe and Co too low in energy beside many of their compounds, so one that has been made can seem unstable, most of all where that element is among its competing phases.", "r²SCAN can give a metal moments that are too large, or that the real one lacks, and can choose the wrong order."], "caution": "The crystal's structure or ground state is in some doubt; see the notes after the results.", "values": {"anisotropy_constant_MJ_per_m3": 0.091, "anisotropy_energy_meV_per_magnetic_atom": 0.11, "easy_axis": "[1 1 −1]", "direction_is_clear_of_the_k_point_error": true, "orbital_moments_μB": {"spins along [1 1 −1]": {"Cr": -0.017}, "spins along [1 −1 0]": {"Cr": -0.022}}}, "structure": {"cell": {"a": 9.067}, "sites": [["La", "8c", 0.25, 0.25, 0.25], ["Cr", "4a", 0, 0, 0], ["Ga", "24e", 0.2897, 0, 0]], "relaxed_in": "r²SCAN", "starting_structure": "a guess, made by putting other elements into a known structure and scaling its cell"}, "ground_state": {"method": "r²SCAN", "program": "dft", "energy_above_hull_meV_per_atom": 18, "magnetic_order": "antiferromagnetic"}, "notes_on_the_results": {"notes": ["Spin–orbit coupling is added to the collinear state by second variation. In r²SCAN the spin moments within atomic spheres are Cr ±3.14, Ga ±0.04 μB.", "The easy axis is [1 1 −1]. Spins at right angles to it, along [1 −1 0], cost 0.106 meV per magnetic atom more, so K = 0.091 MJ/m³, to within about 0.015 from the k-points and how they are summed. The order has less symmetry than the crystal, and this is for the domain whose spins are reversed by the shortest step along [110] and kept by that along [011].", "In meV per magnetic atom, the energy along [1 −1 0] less that along [1 1 −1] is made of +0.120 from spin–orbit coupling in second variation with smearing, +0.001 from removing the smearing and −0.015 from the dipolar fields between the atoms (without a sample's shape). Half the change in each element's spin–orbit energy is La +0.110, Cr −0.014, Ga +0.024. That splits what two elements cause together equally between them, and would add up to the first part if second order were exact.", "Orbital moments are means over a site's atoms, projected on orthogonalised (Löwdin) atomic orbitals, in second variation, and positive where parallel to the atom's spin.", "The dipolar part is summed over the spin density of the run without spin–orbit coupling. It leaves out each atom's field on itself, taking an atom to be all the points that lie nearest to it. With touching spheres as the atoms, it would be −0.014 meV per magnetic atom, in place of −0.015.", "In its projected form, r²SCAN sees the spin density only along the direction that is being tested, so a tilt of the spins away from that direction has no exchange field.", "The finest k-mesh has 864 points. The directions' energies are summed on it by tetrahedra, which have no smearing but converge more slowly with the k-mesh. The density, the spin and orbital moments and the elements' shares have a Gaussian smearing of 0.1 eV. The PAW data and the cutoff, of 528 eV, are the defaults of the DFT code.", "The remaining notes are on the crystal's structure and ground state.", "In its magnetic order, a distortion strains the crystal by up to 0.5% and shifts atoms by up to 0.02 Å, which is averaged out in the structure that is given."]}, "run_times": {"this_property": ["r²SCAN single point (18 atoms, 108 k-points, spin-polarised): 15 s on 8 vCPUs (Intel Xeon).", "NumPy and SciPy, dipolar sum over the spin density: 8 s on 8 vCPUs (Intel Xeon).", "r²SCAN single point with force-theorem magnetic anisotropy, continued from the converged state (18 atoms, 108 k-points, 864-point k-mesh for the non-self-consistent bands, spin-polarised): 2.6 min on 8 vCPUs (Intel Xeon).", "Together these used 24 vCPU-minutes."]}}